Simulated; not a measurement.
{"formula": "Mn2S3", "space_group": "R-3", "property": "orbital make-up of the electronic states", "method": {"name": "r²SCAN, with Löwdin's projections of the states", "program": "our DFT code", "known_error": "In our tests on 61 crystals, our DFT code and VASP agreed within 0.05 eV on a centre and 1 point on a share nine times in ten, but another choice of orbitals often changes a share by 10 to 60% of itself, and typically moves a centre by 0.1 eV, or by 0.3 for an early metal's d and 0.7 for a metal's p."}, "notes": ["Our DFT code projects the states on free atoms' orbitals, made orthogonal by Löwdin's method, and our own script averages over energy, so counts and shares are approximate.", "A shell's centre is the mean energy of the middle 80% of its filled states, over all its element's atoms, and its marks are the means around their 10% and 90% points. Its count includes its share of the bonds, so a formally empty shell has one too.", "Energies are from the Fermi level, and states are counted down to −12 eV, or −17 for S 3p. A shell may have gaps between its marks, so its centre is a mean and needn't be a level. Weight in a distant band can pull a mark far out, and the centre too.", "Densities of states are of both spins, and are converged to about 5%, except beside narrow peaks and in dips. Those at the Fermi level are averaged over about 0.1 eV, so beside a steep edge they take in its tail.", "The rest of the states lies in shells that aren't named, such as most elements' outer s, or in no orbital, as between the atoms. Most metals' empty p shells aren't projected on, so their neighbours' counts and shares take in part of that weight.", "The remaining notes are on the crystal's structure and ground state.", "Without a U, r²SCAN can turn an insulating sulfide or selenide with moments into a metal, as r²SCAN did GaV₄S₈ in our tests, though most such metals had no gap in HSE06 either.", "r²SCAN can give a metal moments that are too large, or that the real one lacks, and can choose the wrong order.", "r²SCAN's large moments on Mn made several metals' volumes over 5% too large in our tests."], "caution": "The crystal's structure or ground state is in some doubt; see the notes after the results.", "structure": {"cell": {"a": 6.017, "c": 17.621}, "sites": [["Mn", "3a", 0, 0, 0], ["Mn", "3b", 0, 0, 0.5], ["Mn", "6c", 0, 0, 0.1708], ["S", "18f", 0.0167, 0.3432, 0.7573]], "relaxed_in": "r²SCAN", "starting_structure": "a calculated one from the Alexandria database"}, "values": {"filled_shells": {"Mn 3d": {"electrons_per_atom": 5.3, "centre_eV": -3.62, "lower_mark_eV": -5.3, "upper_mark_eV": -1.6}, "S 3p": {"electrons_per_atom": 4.8, "centre_eV": -3.68, "lower_mark_eV": -5.9, "upper_mark_eV": -1.4}}, "states_at_the_fermi_level_per_eV_per_atom": 0.29, "mean_states_per_eV_per_atom_in_ranges_from_the_fermi_level": {"−1.5 to 0 eV": 0.33, "−0.3 to 0 eV": 0.3, "0 to 0.3 eV": 0.43, "0 to 1.5 eV": 0.54}, "shares_at_the_fermi_level_percent": {"Mn 3d": 48, "S 3p": 47, "the rest": 5}, "states_at_the_fermi_level_per_eV_per_atom_of_its_element": {"Mn 3d": 0.34, "S 3p": 0.23}}, "ground_state": {"method": "r²SCAN", "program": "our DFT code", "energy_above_hull_meV_per_atom": 39, "magnetic_order": "antiferromagnetic"}, "notes_on_the_results": {"notes": ["Within 1.5 eV of the Fermi level the density of states, per eV and atom and averaged over about 0.1 eV, is highest (1.22) at the upper end of that range. Within 1.5 eV of the Fermi level it is lowest (0.20) at −0.65 eV.", "The remaining notes are on the crystal's structure and ground state.", "In its magnetic order, a distortion strains the crystal by up to 1.2% and shifts atoms by up to 0.04 Å, which is averaged out in the structure that is given."]}, "run_times": {"this_property": ["Our DFT code, r²SCAN single point with density of states (20 atoms, 144 k-points, 880-point k-mesh for the density of states, spin-polarised): 4.7 min on 16 vCPUs (AMD EPYC)."]}}